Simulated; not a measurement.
{"formula": "K4SnSb2F14", "space_group": "P-1", "property": "Mössbauer parameters", "of": {"nucleus": "119Sn"}, "method": {"name": "r²SCAN", "program": "dft", "known_error": "In our tests its isomer shifts missed 27 measured ones by 0.12 mm/s on average, and its splittings were typically a quarter off, and too large for tin(II)."}, "notes": ["The parameters are for atoms at rest. Velocities are for the γ ray of 23.87 keV. The splitting has the sign of eQVzz, for the excited level's tabulated quadrupole moment Q of −132 mb (Stone, IAEA, INDC(NDS)-0833, 2021).", "The isomer shift is against CaSnO₃ or SnO₂, from the density at the nucleus by a straight line that is fitted to the measured shifts of 27 sites. How well it ranks similar crystals hasn't been tested.", "Spin–orbit coupling is left out, which can move the gradients at and beside Sn and Sb. In our tests it moved some heavy elements' by next to nothing, and Bi's in Bi₂Se₃ by over half.", "The remaining notes are on the crystal's structure and ground state.", "The gap of a halide in r²SCAN is typically 25 to 35% too narrow, by our tests."], "values": {"sites": {"Sn": {"isomer_shift_mm_per_s": -0.25, "quadrupole_splitting_mm_per_s": 0.12, "Vzz_1e21_V_per_m2": -1.39, "asymmetry": 0.53, "Vzz_axis": "at 35° to its shortest bond (to F)"}}}, "structure": {"cell": {"a": 6.728, "b": 7.431, "c": 7.586, "alpha": 92.57, "beta": 91.72, "gamma": 115.79}, "sites": [["K", "2i", 0.1481, 0.2665, 0.5855], ["K", "2i", 0.2844, 0.5519, 0.1434], ["Sn", "1a", 0, 0, 0], ["Sb", "2i", 0.3965, 0.8136, 0.6892], ["F", "2i", 0.061, 0.7697, 0.0546], ["F", "2i", 0.0803, 0.623, 0.6716], ["F", "2i", 0.1481, 0.1381, 0.2293], ["F", "2i", 0.2772, 0.9377, 0.4948], ["F", "2i", 0.2803, 0.1272, 0.8801], ["F", "2i", 0.4027, 0.5719, 0.8134], ["F", "2i", 0.4304, 0.662, 0.484]], "relaxed_in": "r²SCAN", "starting_structure": "a measured one from the Crystallography Open Database"}, "ground_state": {"method": "r²SCAN", "program": "dft", "energy_above_hull_meV_per_atom": 0, "magnetic_order": "none"}, "notes_on_the_results": {"notes": ["By Löwdin's projections, Sn's valence shell holds 0.72 s and 1.25 p electrons, of which the p orbital along the axis of Vzz holds 0.42 electrons, and the two across it 0.41 each on average. These counts move charge from anions to cations, so they compare only between sites with like neighbours, and to about 0.03 electron. In our tests an imbalance of under 0.2 electron followed the gradient poorly. In a few test crystals an s electron was worth about +3.6 mm/s of shift, and a p electron −0.4."]}, "run_times": {"this_property": ["r²SCAN single point with electric field gradients (21 atoms, 120 k-points): 11 s on 16 vCPUs (AMD EPYC).", "r²SCAN single point (21 atoms, 120 k-points): 19 s on 16 vCPUs (AMD EPYC).", "Together these used 8.0 vCPU-minutes."]}}